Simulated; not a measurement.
{"formula": "Rb3Hg2Cl2F5", "space_group": "I4/mmm", "property": "orbital make-up of the electronic states", "method": {"name": "r²SCAN, with Löwdin's projections of the states", "program": "our DFT code", "known_error": "In our tests on 61 crystals, our DFT code and VASP agreed within 0.05 eV on a centre and 1 point on a share nine times in ten, but another choice of orbitals often changes a share by 10 to 60% of itself, and typically moves a centre by 0.1 eV, or by 0.3 for an early metal's d and 0.7 for a metal's p."}, "notes": ["Our DFT code projects the states on free atoms' orbitals, made orthogonal by Löwdin's method, and our own script averages over energy, so counts and shares are approximate.", "A shell's centre is the mean energy of the middle 80% of its filled states, over all its element's atoms, and its marks are the means around their 10% and 90% points. Its count includes its share of the bonds, so a formally empty shell has one too.", "What a shell has below the lowest energy that is counted, as in the 2s bands of N, O and F, is left out, so its count can be short.", "Energies are from the valence-band top, and states are counted down to −12 eV, or −17 for Rb 4p and Hg 5d. A shell may have gaps between its marks, so its centre is a mean and needn't be a level. Weight in a distant band can pull a mark far out, and the centre too.", "The shares of the highest filled and the lowest empty state are means over any states that are degenerate with them. Those within 0.3 eV can differ, since a flatter band nearby can outweigh that state.", "These states are calculated without spin–orbit coupling, which would split Hg 5d and Rb 4p.", "The remaining notes are on the crystal's structure and ground state.", "The gap of a halide in r²SCAN is typically 25 to 35% too narrow, by our tests."], "caution": "Some of these results are doubtful; see the notes after them.", "values": {"filled_shells": {"Rb 4p": {"electrons_per_atom": 6.0, "centre_eV": -8.94, "lower_mark_eV": -9.1, "upper_mark_eV": -8.7}, "Hg 5d": {"electrons_per_atom": 9.9, "centre_eV": -4.62, "lower_mark_eV": -5.8, "upper_mark_eV": -1.7}, "Cl 3p": {"electrons_per_atom": 5.7, "centre_eV": -1.69, "lower_mark_eV": -3.7, "upper_mark_eV": -1.0}, "F 2p": {"electrons_per_atom": 5.8, "centre_eV": -2.62, "lower_mark_eV": -5.1, "upper_mark_eV": -1.5}}, "shares_within_0.3_eV_of_the_valence_band_top_percent": {"F 2p": 47, "Hg 5d": 30, "Cl 3p": 21, "the rest": 2}, "shares_within_0.3_eV_of_the_conduction_band_bottom_percent": {"Cl 3p": 15, "F 2p": 2, "Hg 5d": 1, "the rest": 82}, "shares_of_the_highest_filled_state_percent": {"F 2p": 43, "Hg 5d": 30, "Cl 3p": 26, "the rest": 1}, "shares_of_the_lowest_empty_state_percent": {"Cl 3p": 15, "Hg 5d": 1, "the rest": 84}}, "structure": {"cell": {"a": 4.664, "c": 24.227}, "sites": [["Rb", "2a", 0, 0, 0], ["Rb", "4e", 0, 0, 0.1643], ["Hg", "4e", 0, 0, 0.4078], ["Cl", "4e", 0, 0, 0.3038], ["F", "2b", 0, 0, 0.5], ["F", "8g", 0, 0.5, 0.0858]], "relaxed_in": "r²SCAN", "starting_structure": "a calculated one from the Alexandria database"}, "ground_state": {"method": "r²SCAN", "program": "our DFT code", "energy_above_hull_meV_per_atom": 1, "magnetic_order": "none"}, "notes_on_the_results": {"notes": ["The highest energy at which Rb 4p holds most of the states is −8.65 eV, and the next band begins 2.45 eV above that.", "The rest of the states lies in shells that aren't named, such as most elements' outer s, or in no orbital, as between the atoms. At the conduction-band bottom it is so large that the named shells are a poor description. Most metals' empty p shells aren't projected on, so their neighbours' counts and shares take in part of that weight."]}, "run_times": {"this_property": ["Our DFT code, r²SCAN single point with density of states (12 atoms, 6×6×6 k-mesh, 12×12×12 k-mesh for the density of states): 32 s on 16 vCPUs (Intel Xeon)."]}}